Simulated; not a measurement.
{"formula": "HfV2", "space_group": "P4_122", "property": "the elastic constants, and the bulk, shear and Young's moduli", "method": {"name": "small strains, starting from the crystal as relaxed in r²SCAN+rVV10", "program": "our DFT code", "run_in": "r²SCAN+rVV10", "as_run": ["Our DFT code strained the relaxed crystal, in r²SCAN+rVV10."], "by_quantity": ["elastic constant C₁₁, elastic constant C₁₂, elastic constant C₁₃, elastic constant C₃₃, elastic constant C₄₄, elastic constant C₆₆: r²SCAN+rVV10; in the listed cell's axes, as a mean over any domains of the calculated I4_122 structure"], "in_general": "The cell is strained slightly along each independent direction, its atoms are relaxed, and the elastic constants are read from the stresses, in the ground state's own method and magnetic order. The moduli are Hill's means for a dense polycrystal at 0 K. They say how a perfect crystal gives at first, and nothing of when it yields or breaks. Our DFT code, VASP or ABINIT gives the forces and stresses, and our own scripts fit the constants to them. Outside our DFT code they also relax the atoms, and they correct VASP's stress for its cutoff."}, "notes": ["Our DFT code strained the relaxed crystal, in r²SCAN+rVV10."], "values": {"bulk_modulus_in_GPa": 122, "shear_modulus_in_GPa": 31, "Young's_modulus_in_GPa": 87}, "structure": {"cell": {"a": 5.372, "c": 6.895}, "sites": [["Hf", "4c", 0.2489, 0.2489, 0.375], ["V", "4a", 0, 0.2486, 0], ["V", "4b", 0.5, 0.2676, 0]], "relaxed_in": "r²SCAN+rVV10", "starting_structure": "a measured one from the Crystallography Open Database"}, "notes_on_the_results": {"notes": ["Elastic constants in GPa (atoms relaxed under strains of about 2%, x along a and y in the plane of a and b): C₁₁ = 162, C₁₂ = 87.2, C₁₃ = 106, C₃₃ = 183, C₄₄ = 23.0, C₆₆ = 49.4.", "A polycrystal, by Hill's mean: bulk modulus 122 GPa, shear modulus 31.5 GPa, Young's modulus 87.0 GPa, Poisson's ratio 0.38."], "on_the_method": {"caveats": ["Its ground state is ferrimagnetic by opposed spins, unequal in size or number, on sites that are all alike in the starting structure."]}}, "run_times": {"this_calculation": ["Our DFT code, r²SCAN+rVV10 relaxation in a fixed cell for the elastic constants, 5 runs (12 atoms, 1,690 k-points, spin-polarised): from 14 min (6 steps) to 38 min (8 steps) on 16 vCPUs, summing to 2.2 h."]}}